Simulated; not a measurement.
{"formula": "SrIrGa2", "space_group": "Pmmn", "property": "plasma frequency and Fermi velocity", "method": {"name": "r²SCAN", "program": "The DFT code and BoltzTraP2 26.3.1", "known_error": "In our tests on 28 metals, its plasma frequencies missed the measured ones by 13% in the median and were mostly too high, most of all in the magnets Fe and FeSn, at 1.7 and 2.6 times the measured."}, "notes": ["BoltzTraP2 interpolated the bands from 3586 irreducible k-points. The sums over the Fermi surface are at 300 K, without spin–orbit coupling. The plasma frequency is Drude's, unscreened. All electrons are taken to have one mean free path λ, which isn't calculated. Correlations that make electrons heavier are left out."], "caution": "The crystal's structure or ground state is in some doubt; see the notes after the results.", "values": {"plasma_frequency_eV": 3.33, "rms_fermi_velocity_1e5_m_per_s": 4.32, "resistivity_times_mean_free_path_1e-16_ohm_m2": 20.9, "lowest_plasma_frequency_eV": 1.66, "highest_plasma_frequency_eV": 4.3, "resistivity_times_mean_free_path_along_best_axis_1e-16_ohm_m2": 13.1, "resistivity_times_mean_free_path_along_worst_axis_1e-16_ohm_m2": 65.3}, "structure": {"origin_choice": 2, "cell": {"a": 4.244, "b": 6.67, "c": 6.134}, "sites": [["Sr", "2a", 0.25, 0.25, 0.0996], ["Ir", "2b", 0.25, 0.75, 0.3542], ["Ga", "4e", 0.25, 0.0413, 0.6213]], "relaxed_in": "r²SCAN", "starting_structure": "a calculated one from the Alexandria database"}, "ground_state": {"method": "r²SCAN", "program": "dft", "energy_above_hull_meV_per_atom": 46, "magnetic_order": "none"}, "notes_on_the_results": {"notes": ["The plasma frequency is 4.30 eV along a, 3.46 along b and 1.66 along c, with a root mean square of 3.33. On their own k-mesh, these sums have 0.49 states per eV and atom at the Fermi level.", "The resistivity times λ is 13.1 × 10⁻¹⁶ Ω m² along a, 19.2 along b and 65.3 along c, with a harmonic mean of 20.9.", "The remaining notes are on the crystal's structure and ground state.", "Another structure of this formula, one built by analogy with a form of SrIrIn₂, in space group Cmcm, lies 18 meV per atom below the crystal."]}, "run_times": {"this_property": ["r²SCAN single point with band energies (8 atoms, 240 k-points, bands at 81 k-points): 35 s on 4 vCPUs (Intel Xeon).", "r²SCAN single point with band energies, 9 runs (8 atoms, 240 k-points): from 5 s (bands at 210 k-points) to 42 s (bands at 320 k-points) on 16 vCPUs, summing to 2.8 min.", "BoltzTraP2, band interpolation and Boltzmann transport, 4 runs (8 atoms, 6 bands): from 4 s (81 irreducible k-points) to 10 s (1,320 irreducible k-points) on 4 vCPUs (AMD EPYC), summing to 23 s.", "BoltzTraP2, band interpolation and Boltzmann transport (8 atoms, 6 bands, 3,586 irreducible k-points): 41 s on 32 vCPUs (AMD EPYC).", "Together these used 70 vCPU-minutes."]}}